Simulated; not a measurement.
{"material": "amorphous SiO₂/largely crystalline HfO₂ with an oxide layer of 50% La and 50% Lu, at 10.9×10¹⁴ cations/cm²", "family": "thinner and thicker dipole layers between amorphous silica and largely crystalline hafnia", "design": {"dopant": "La", "codopant": "Lu", "share": 50, "cations": 12}, "added_cations_1e14_per_cm2": {"La": 5.44, "Lu": 5.44}, "method": "Learned potentials made this structure. NEP89 quenched the two films, and PET-MAD relaxed them, and then, with every mass set to 25 u, melted the middle of the stack at 5000 K, held it at 3200 K for 4.5 ps, cooled it to 1400 K in 9 ps and then to 100 K, and relaxed it. r²SCAN at 500 eV (PAW, Γ point, dipole correction) then relaxed it for up to 12 steps, towards 0.12 eV/Å. Atoms tagged 0 stayed where the potentials put them, and those tagged 2 moved as one body. The undoped stacks' and crystalline oxides' values were calculated beforehand in the DFT code, with the same PAW files. A threshold shift is the vacuum step of a blank, which is the same stack with a layer of HfO₂, less this stack's. The blank's layer has as many cations as this one. What HSE06 adds to the blank is taken from a blank with eight. No cell was tested for whether bonds still join the silica to the hafnia.", "check_against_measurements": "At this dose the method failed its check. With La, Al and Y, mean shifts from the blank were 0.37 V off, where predicting no shift gives 0.29, though the three came out in the measured order. From the stack with no layer, which wasn't the check's zero, they were 0.20 V off. The measured values were interpolated or scaled from other doses, and the other elements and quantities are unchecked at this one. Measured with La alone, in other stacks: −55 mV for each 10¹⁴/cm² (Suarez-Segovia et al., IEEE Electron Device Letters), and −0.35 V from a cap of unknown dose (Sato et al., VLSI Symposium 2008). No measured shift was compared for Lu.", "limits": "There is no silicon channel, gate metal or fixed charge, and the layer was put at the interface by hand. The potentials have no explicit long-range electrostatics. PET-MAD's energies favour large dipoles more than r²SCAN's do, so it probably exaggerates differences between layers. The slab's free faces can set its gap. The melt's height is fixed by an assumed volume for each oxide, which the added thickness mostly repeats.", "note": "This is one small glass. Its step scatters from glass to glass by 0.6 to 1.2 V, depending on the layer, so only the mean of many is a prediction. A state's shares are as the DFT code divides it among the atoms, and another division would give other shares.", "zero_of_the_shifts": "The blank only adds HfO₂ to HfO₂, which should shift nothing, yet its vacuum step lies 0.41 ± 0.05 V from that of the stack with no layer, for an unknown cause. So the zero of these shifts is unsure by about that much, and those from the blank were mostly more negative than the measured ones.", "threshold_shift_of_all_cells_V": {"mean": -0.626, "standard_error": 0.07, "cells": 127, "mean_from_the_stack_with_no_layer": -0.213}, "r2SCAN": {"vacuum_step_hafnia_less_silica_eV": -2.198, "slab_gap_eV": 3.305, "highest_filled_state_shares": {"O": 0.92, "Si": 0.03, "Hf": 0.0, "Lu": 0.04, "La": 0.0}, "lowest_empty_state_shares": {"O": 0.4, "Si": 0.0, "Hf": 0.59, "Lu": 0.0, "La": 0.0}, "threshold_shift_V": 0.315, "largest_force_left_eV_per_angstrom": 0.082, "dopants": {"La": {"effective_coordination_number": 5.71, "oxygen_bond_angstrom": 2.43, "share_of_its_oxygens_on_Si": 0.41, "share_of_its_oxygens_on_Hf": 0.59}, "Lu": {"effective_coordination_number": 5.65, "oxygen_bond_angstrom": 2.209, "share_of_its_oxygens_on_Si": 0.41, "share_of_its_oxygens_on_Hf": 0.62}}, "Si_O_Si_bridges": 39, "oxygens_on_one_Si": 18, "O_O_bonds": 0}, "structure_from_the_learned_potentials": {"cell_angstrom": [10.5, 10.5, 31.0], "elements": "O O O Si O O O Si Si Si O O O O Si O O O O O O O O O O Si Si O O O Si Si O Si O O Si O O O Si Si Si O Si O O Si O O O O O O O O Si O Si O O Si Si O Si O Si Si O Si O O O Hf O O Hf O O Hf O O O Hf O O Hf Hf Hf O O Hf Hf O O O Hf Hf O O O O O O O Hf O Hf Hf Hf O O O O O O O Hf O O Hf O O Hf O Hf O O O Hf Hf O Hf O O O O O O O O Hf Hf O O Lu Lu La La O O Lu O La O O Lu Lu La O La O O O O O O O O O Lu La O O", "tags": "100111011010110110000010100110101110001000001010011100100010110000110111221221111112122221112211212222122111121212221111221121111111212112222121111111111111111111111111111111", "positions_angstrom": [[10.301, 2.947, 14.003], [8.244, 7.063, 5.261], [1.873, 1.411, 7.08], [3.164, 3.108, 11.836], [4.494, 3.396, 12.616], [2.047, 9.747, 12.187], [1.326, 9.439, 7.349], [7.34, 5.467, 11.301], [9.724, 2.591, 9.726], [7.905, 9.722, 8.556], [4.56, 1.369, 14.612], [9.821, 8.393, 6.539], [8.477, 6.178, 12.166], [9.719, 0.524, 15.901], [4.308, 3.884, 6.469], [1.786, 4.148, 15.261], [5.79, 3.019, 9.963], [9.495, 9.501, 8.886], [7.973, 9.884, 5.345], [5.726, 4.216, 5.746], [7.394, 2.097, 5.613], [3.8, 10.243, 7.574], [8.219, 2.002, 10.069], [7.485, 3.846, 7.662], [7.42, 5.647, 9.665], [7.238, 3.66, 6.049], [0.405, 1.994, 6.829], [0.161, 2.093, 10.904], [5.937, 6.242, 11.674], [1.698, 5.361, 7.816], [0.95, 4.16, 13.918], [2.68, 9.256, 8.197], [3.277, 3.89, 10.434], [2.991, 10.41, 11.064], [2.09, 0.918, 19.783], [7.784, 0.582, 7.675], [1.443, 4.853, 6.285], [3.001, 4.612, 5.775], [3.073, 1.836, 16.87], [8.394, 4.509, 5.271], [8.338, 4.94, 8.52], [3.43, 1.327, 7.47], [1.965, 6.646, 8.755], [0.536, 7.417, 8.812], [6.127, 10.056, 11.228], [4.382, 4.26, 8.073], [9.451, 4.197, 9.484], [0.031, 8.687, 7.942], [7.431, 8.528, 7.518], [2.351, 9.846, 9.68], [2.889, 1.492, 11.547], [3.811, 9.956, 16.082], [0.649, 3.451, 6.192], [0.347, 5.81, 5.482], [7.009, 9.705, 9.914], [4.195, 2.248, 6.382], [9.213, 5.822, 5.797], [9.158, 5.789, 7.424], [3.315, 0.915, 15.536], [9.852, 1.128, 5.949], [6.249, 8.897, 12.426], [9.64, 9.75, 14.769], [8.248, 0.815, 6.121], [3.086, 7.684, 8.136], [8.273, 8.459, 6.102], [10.147, 2.132, 8.225], [5.55, 7.365, 12.775], [4.342, 3.336, 9.369], [3.798, 1.894, 8.942], [6.955, 2.474, 10.92], [2.302, 6.439, 10.312], [4.55, 10.022, 10.925], [9.217, 0.996, 23.464], [5.293, 9.832, 24.164], [7.767, 6.363, 19.887], [4.02, 2.69, 25.362], [5.492, 6.153, 23.852], [1.041, 2.018, 21.955], [9.564, 7.897, 23.174], [3.974, 4.184, 21.145], [5.66, 8.274, 16.615], [9.81, 5.971, 21.739], [4.878, 4.391, 15.722], [2.913, 7.715, 25.108], [2.084, 3.872, 20.452], [1.125, 4.366, 23.669], [5.386, 2.62, 23.822], [7.847, 0.953, 25.0], [0.455, 6.362, 23.652], [6.374, 5.954, 17.644], [7.259, 1.798, 14.631], [8.107, 4.809, 21.572], [2.673, 4.368, 24.971], [3.474, 9.67, 25.557], [8.932, 3.746, 23.124], [8.59, 7.339, 17.126], [0.054, 2.564, 23.928], [0.883, 9.586, 19.929], [6.092, 8.101, 24.653], [6.941, 5.94, 25.349], [3.879, 4.273, 23.326], [6.407, 4.338, 23.445], [4.598, 9.858, 21.461], [8.807, 9.474, 24.962], [1.218, 8.31, 24.199], [7.063, 8.268, 18.047], [2.026, 9.592, 21.748], [8.156, 0.91, 18.61], [5.727, 5.988, 19.62], [8.068, 7.574, 24.523], [10.107, 0.714, 19.102], [9.216, 2.623, 25.481], [4.435, 2.299, 21.547], [1.542, 2.698, 25.534], [1.643, 6.124, 25.413], [1.197, 0.707, 23.993], [7.199, 9.159, 22.504], [5.228, 6.301, 16.005], [6.278, 4.359, 20.76], [7.368, 6.514, 22.744], [10.304, 9.803, 23.4], [3.946, 7.743, 23.45], [5.243, 7.941, 19.214], [6.499, 10.442, 21.244], [6.23, 0.01, 25.739], [2.789, 0.974, 21.65], [9.963, 9.741, 21.425], [7.522, 9.393, 19.786], [1.431, 9.479, 17.816], [3.419, 7.989, 21.438], [8.855, 2.497, 15.393], [4.642, 6.262, 21.471], [7.979, 4.266, 24.847], [10.191, 8.013, 19.452], [6.51, 0.891, 23.435], [1.925, 6.725, 22.068], [0.484, 5.668, 13.557], [6.74, 2.705, 25.33], [9.371, 5.999, 24.859], [3.896, 0.893, 23.486], [4.098, 5.981, 25.371], [0.535, 2.535, 19.984], [2.772, 1.089, 25.132], [9.465, 3.836, 20.152], [3.448, 6.707, 16.769], [5.612, 3.127, 14.249], [0.153, 7.794, 17.244], [6.149, 10.036, 15.059], [8.837, 6.629, 14.324], [7.171, 1.496, 20.168], [6.204, 6.904, 14.235], [3.614, 8.575, 17.729], [7.267, 3.838, 11.821], [8.716, 4.903, 17.867], [8.173, 9.037, 14.73], [0.478, 5.796, 17.759], [1.056, 0.983, 17.088], [0.841, 1.233, 12.748], [1.861, 7.331, 12.249], [8.379, 2.496, 17.413], [2.693, 4.209, 17.239], [0.784, 2.903, 18.032], [4.154, 4.819, 19.21], [1.834, 0.886, 14.879], [6.492, 1.092, 11.742], [9.907, 10.387, 13.338], [2.455, 8.023, 19.665], [8.496, 4.492, 15.546], [3.978, 7.492, 12.995], [7.23, 10.181, 17.335], [8.629, 7.967, 21.212], [0.91, 5.969, 20.119], [1.84, 3.51, 12.677], [0.075, 8.449, 15.176]]}, "structure_after_r2SCAN": {"cell_angstrom": [10.5, 10.5, 31.0], "elements": "O O O Si O O O Si Si Si O O O O Si O O O O O O O O O O Si Si O O O Si Si O Si O O Si O O O Si Si Si O Si O O Si O O O O O O O O Si O Si O O Si Si O Si O Si Si O Si O O O Hf O O Hf O O Hf O O O Hf O O Hf Hf Hf O O Hf Hf O O O Hf Hf O O O O O O O Hf O Hf Hf Hf O O O O O O O Hf O O Hf O O Hf O Hf O O O Hf Hf O Hf O O O O O O O O Hf Hf O O Lu Lu La La O O Lu O La O O Lu Lu La O La O O O O O O O O O Lu La O O", "tags": "100111011010110110000010100110101110001000001010011100100010110000110111221221111112122221112211212222122111121212221111221121111111212112222121111111111111111111111111111111", "positions_angstrom": [[10.467, 3.06, 13.996], [8.244, 7.063, 5.261], [1.873, 1.411, 7.08], [3.258, 3.198, 11.812], [4.561, 3.546, 12.603], [2.134, 9.845, 12.184], [1.326, 9.439, 7.349], [7.352, 5.502, 11.28], [9.772, 2.625, 9.723], [7.905, 9.722, 8.556], [4.774, 1.577, 14.519], [9.821, 8.393, 6.539], [8.504, 6.188, 12.135], [9.922, 0.608, 15.865], [4.308, 3.884, 6.469], [1.97, 4.305, 15.196], [5.838, 2.983, 9.928], [9.495, 9.501, 8.886], [7.973, 9.884, 5.345], [5.726, 4.216, 5.746], [7.394, 2.097, 5.613], [3.8, 10.243, 7.574], [8.286, 2.024, 10.122], [7.485, 3.846, 7.662], [7.41, 5.65, 9.649], [7.238, 3.66, 6.049], [0.405, 1.994, 6.829], [0.265, 2.168, 10.868], [5.963, 6.303, 11.638], [1.698, 5.361, 7.816], [1.097, 4.275, 13.878], [2.68, 9.256, 8.197], [3.349, 3.944, 10.398], [3.052, 10.489, 11.032], [2.419, 1.037, 19.68], [7.784, 0.582, 7.675], [1.443, 4.853, 6.285], [3.001, 4.612, 5.775], [3.31, 1.972, 16.79], [8.394, 4.509, 5.271], [8.338, 4.94, 8.52], [3.43, 1.327, 7.47], [1.965, 6.646, 8.755], [0.536, 7.417, 8.812], [6.164, 10.101, 11.22], [4.382, 4.26, 8.073], [9.462, 4.22, 9.483], [0.031, 8.687, 7.942], [7.431, 8.528, 7.518], [2.379, 9.881, 9.68], [3.008, 1.573, 11.533], [4.069, 10.127, 15.958], [0.649, 3.451, 6.192], [0.347, 5.81, 5.482], [7.035, 9.726, 9.918], [4.195, 2.248, 6.382], [9.213, 5.822, 5.797], [9.158, 5.789, 7.424], [3.544, 1.087, 15.436], [9.852, 1.128, 5.949], [6.318, 8.955, 12.421], [9.804, 9.86, 14.711], [8.248, 0.815, 6.121], [3.086, 7.684, 8.136], [8.273, 8.459, 6.102], [10.147, 2.132, 8.225], [5.652, 7.418, 12.764], [4.386, 3.325, 9.351], [3.798, 1.894, 8.942], [6.994, 2.493, 10.919], [2.312, 6.459, 10.312], [4.598, 10.056, 10.894], [9.588, 1.123, 23.345], [5.665, 9.959, 24.046], [8.133, 6.417, 19.814], [4.391, 2.817, 25.244], [5.864, 6.28, 23.733], [1.421, 2.177, 21.857], [9.936, 8.03, 23.057], [4.334, 4.314, 21.012], [5.908, 8.416, 16.487], [10.169, 6.086, 21.641], [5.093, 4.526, 15.655], [3.284, 7.842, 24.99], [2.44, 3.983, 20.262], [1.496, 4.493, 23.55], [5.758, 2.747, 23.703], [8.218, 1.08, 24.882], [0.827, 6.489, 23.533], [6.694, 6.123, 17.535], [7.442, 1.937, 14.586], [8.454, 4.917, 21.443], [3.044, 4.496, 24.853], [3.845, 9.797, 25.438], [9.3, 3.868, 23.014], [8.909, 7.507, 17.051], [0.426, 2.691, 23.81], [1.226, 9.708, 19.824], [6.464, 8.228, 24.535], [7.313, 6.067, 25.231], [4.25, 4.4, 23.208], [6.779, 4.465, 23.326], [4.957, 9.973, 21.378], [9.178, 9.601, 24.844], [1.59, 8.438, 24.08], [7.347, 8.449, 17.879], [2.383, 9.719, 21.647], [8.469, 1.012, 18.522], [6.078, 6.139, 19.512], [8.439, 7.702, 24.405], [10.432, 0.824, 18.999], [9.587, 2.75, 25.363], [4.774, 2.429, 21.418], [1.913, 2.826, 25.416], [2.015, 6.251, 25.294], [1.568, 0.834, 23.875], [7.57, 9.282, 22.387], [5.464, 6.423, 15.947], [6.588, 4.485, 20.662], [7.736, 6.644, 22.637], [10.676, 9.93, 23.282], [4.318, 7.87, 23.332], [5.583, 8.103, 19.12], [6.857, 10.547, 21.124], [6.602, 0.137, 25.621], [3.142, 1.099, 21.532], [10.323, 9.875, 21.316], [7.886, 9.521, 19.652], [1.746, 9.61, 17.698], [3.788, 8.126, 21.322], [9.035, 2.606, 15.354], [5.002, 6.402, 21.359], [8.35, 4.393, 24.729], [10.54, 8.134, 19.348], [6.881, 1.018, 23.317], [2.301, 6.843, 21.966], [0.594, 5.77, 13.508], [7.112, 2.832, 25.212], [9.743, 6.126, 24.741], [4.268, 1.02, 23.368], [4.469, 6.108, 25.252], [0.868, 2.658, 19.874], [3.144, 1.216, 25.014], [9.798, 3.948, 20.068], [3.691, 6.856, 16.706], [5.853, 3.333, 14.119], [0.478, 7.917, 17.122], [6.341, 10.227, 14.925], [8.984, 6.735, 14.251], [7.546, 1.62, 20.107], [6.397, 6.932, 14.163], [3.912, 8.734, 17.612], [7.249, 3.873, 11.83], [9.052, 5.026, 17.787], [8.348, 9.127, 14.716], [0.785, 5.92, 17.668], [1.292, 1.112, 16.991], [0.969, 1.347, 12.713], [1.987, 7.423, 12.254], [8.66, 2.63, 17.375], [2.957, 4.343, 17.155], [1.038, 3.047, 17.936], [4.507, 4.991, 19.088], [2.054, 1.041, 14.797], [6.529, 1.122, 11.759], [9.987, 10.55, 13.294], [2.8, 8.154, 19.561], [8.67, 4.607, 15.48], [4.099, 7.548, 13.079], [7.439, 10.372, 17.24], [8.99, 8.077, 21.091], [1.268, 6.101, 20.014], [1.93, 3.614, 12.62], [0.287, 8.574, 15.043]]}, "run_times": ["melt and quench of 2 cells with the learned potential PET-MAD, 64 runs (174 atoms): 2,757 to 5,370 s each on 4 vCPUs (AMD EPYC, Intel Xeon).", "r²SCAN relaxation, 128 runs (174 atoms): 119 to 1,285 s each on 16 vCPUs (AMD EPYC, Intel Xeon).", "HSE06 single point, 3 runs (174 atoms): 583 to 1,109 s each on 16 vCPUs (AMD EPYC, Intel Xeon)."]}